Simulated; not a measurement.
{"material": "amorphous SiO₂/largely crystalline HfO₂ with an oxide layer of 50% Ho and 50% W", "family": "dipole layers between amorphous silica and largely crystalline hafnia", "design": {"dopant": "W", "codopant": "Ho", "share": 50}, "added_cations_1e14_per_cm2": {"Ho": 3.63, "W": 3.63}, "method": "Learned potentials made this structure. NEP89 quenched the two films, and PET-MAD relaxed them, and then, with every mass set to 25 u, melted the middle of the stack at 5000 K, held it at 3200 K for 4.5 ps, cooled it to 1400 K in 9 ps and then to 100 K, and relaxed it. r²SCAN in our DFT code at 500 eV (PAW, Γ point, dipole correction) then relaxed it for up to 12 steps, towards 0.12 eV/Å. Atoms tagged 0 stayed where the potentials put them, and those tagged 2 moved as one body. The undoped stacks' and crystalline oxides' values were calculated beforehand in our DFT code, with the same PAW files. A threshold shift is the vacuum step of a blank, which is the same stack with a layer of HfO₂, less this stack's. The learned potential is poor for open 4f shells, so it melted Y in place of Ho, and only the DFT relaxation tells the two apart. There Ho is trivalent, with its 4f electrons held in the core, so their levels are left out of the gap.", "check_against_measurements": "This method missed its check: for six elements, differences between mean shifts were 0.32 V off, where 0.25 was allowed and predicting no change gives 0.44. That supports a large change's direction, and not its size. The other quantities are unchecked. No measured shift was compared for Ho. No measured shift was compared for W.", "limits": "There is no silicon channel, gate metal or fixed charge, and the layer was put at the interface by hand. The potentials have no explicit long-range electrostatics. PET-MAD's energies favour large dipoles more than r²SCAN's do, so it probably exaggerates differences between layers. The slab's free faces can set its gap. The melt's height is fixed by an assumed volume for each oxide, which the added thickness mostly repeats.", "note": "This is one small glass. Its step scatters from glass to glass by 0.6 to 1.2 V, depending on the layer, so only the mean of many is a prediction. A state's shares are as our DFT code divides it among the atoms, and another division would give other shares.", "caution": "Some of these results are doubtful; see the notes after them.", "zero_of_the_shifts": "The blank only adds HfO₂ to HfO₂, which should shift nothing, yet its vacuum step lies 0.26 ± 0.05 V from that of the stack with no layer, for an unknown cause. So the zero of these shifts is unsure by about that much, and those from the blank were mostly more negative than the measured ones. This layer's mean shift is negative from the blank and positive from the stack with no layer, so the calculation doesn't show which way it moves a threshold.", "threshold_shift_of_all_cells_V": {"mean": -0.226, "standard_error": 0.082, "cells": 126, "mean_from_the_stack_with_no_layer": 0.037}, "r2SCAN": {"vacuum_step_hafnia_less_silica_eV": -1.48, "slab_gap_eV": 2.639, "highest_filled_state_shares": {"Si": 0.0, "O": 0.95, "Hf": 0.05, "Ho": 0.0, "W": 0.0}, "lowest_empty_state_shares": {"Si": 0.0, "O": 0.38, "Hf": 0.08, "Ho": 0.0, "W": 0.54}, "threshold_shift_V": 0.32, "largest_force_left_eV_per_angstrom": 0.11, "dopants": {"Ho": {"effective_coordination_number": 4.95, "oxygen_bond_angstrom": 2.235, "share_of_its_oxygens_on_Si": 0.59, "share_of_its_oxygens_on_Hf": 0.12}, "W": {"effective_coordination_number": 4.7, "oxygen_bond_angstrom": 1.857, "share_of_its_oxygens_on_Si": 0.05, "share_of_its_oxygens_on_Hf": 0.6}}, "Si_O_Si_bridges": 42, "oxygens_on_one_Si": 12, "O_O_bonds": 0}, "structure_from_the_learned_potentials": {"cell_angstrom": [10.5, 10.5, 30.0], "elements": "Si Si O O Si O Si O Si Si O O O O O O Si O O Si O O Si O O O O O Si O O O O Si O O Si Si O O Si O Si Si O O Si Si O O O O O O Si O O O O O O O Si O O Si O Si Si O O Si O O O O O O Hf O Hf O O O Hf O O O O O O O Hf O O Hf O O O Hf O Hf Hf Hf Hf O Hf O Hf Hf O Hf O O O O O Hf O O Hf Hf O O Hf Hf O O O O O O O O O Hf Hf O O O Hf O Hf Hf Ho Ho W W O O O Ho W O W O O O O O O Ho O O O O O O O O", "tags": "01010000111000011101111001001111111001100001110001010110001110011110111022211112211121111122122211112122122121122121211221212111121112221121111211111111111111111111111111", "positions_angstrom": [[4.026, 0.804, 5.991], [5.159, 4.394, 13.636], [7.85, 9.579, 5.145], [7.939, 3.889, 8.527], [6.425, 9.243, 5.903], [7.815, 1.216, 8.359], [9.622, 6.257, 5.82], [5.628, 2.714, 8.638], [4.996, 9.049, 13.666], [2.735, 2.576, 10.669], [3.886, 6.354, 9.982], [0.784, 2.546, 5.3], [5.471, 4.987, 5.351], [0.204, 5.222, 5.12], [9.85, 6.064, 7.439], [8.087, 6.492, 9.556], [7.2, 2.512, 9.156], [1.414, 10.032, 9.349], [6.724, 6.075, 7.412], [7.29, 5.356, 8.725], [10.346, 4.61, 9.644], [3.748, 3.751, 10.187], [0.468, 4.508, 11.144], [9.876, 7.841, 5.473], [8.093, 5.905, 5.311], [5.069, 0.16, 13.282], [2.8, 4.302, 5.239], [1.184, 4.244, 7.313], [8.512, 7.891, 10.234], [6.502, 5.076, 13.002], [1.561, 6.36, 8.802], [2.46, 1.829, 9.269], [5.257, 2.743, 13.368], [4.748, 4.04, 8.954], [5.924, 5.054, 9.596], [3.598, 0.368, 7.524], [8.024, 10.09, 8.268], [2.358, 6.594, 10.197], [7.622, 7.738, 11.641], [4.524, 2.376, 5.835], [1.084, 0.961, 5.603], [5.212, 10.276, 5.519], [9.383, 9.387, 5.715], [0.154, 9.04, 13.417], [9.838, 4.666, 12.256], [3.385, 1.67, 11.843], [1.238, 4.073, 5.701], [2.177, 0.593, 8.313], [4.113, 4.438, 7.492], [3.17, 1.423, 14.558], [6.049, 7.687, 5.504], [4.568, 8.164, 12.42], [2.629, 0.649, 5.123], [8.018, 9.31, 9.662], [7.811, 8.871, 12.898], [6.734, 9.429, 7.505], [9.28, 9.691, 7.32], [1.032, 0.646, 7.191], [7.374, 2.408, 10.732], [1.322, 3.144, 11.153], [0.566, 9.65, 11.975], [10.432, 10.447, 5.022], [4.257, 4.004, 5.935], [10.15, 10.305, 14.243], [1.566, 5.724, 11.38], [0.926, 9.032, 10.52], [2.188, 8.092, 10.745], [0.467, 5.274, 8.333], [4.144, 1.494, 13.275], [9.24, 8.131, 13.429], [10.119, 8.045, 10.244], [6.55, 6.152, 5.818], [5.531, 9.8, 24.166], [7.996, 8.381, 22.824], [2.981, 9.924, 24.279], [1.282, 8.174, 14.177], [2.745, 3.453, 16.798], [0.214, 1.143, 22.196], [2.325, 1.428, 16.349], [0.004, 9.951, 24.322], [9.832, 1.377, 23.97], [6.631, 3.176, 16.989], [0.32, 8.241, 22.366], [8.491, 4.715, 18.294], [9.599, 4.714, 23.837], [3.978, 5.203, 12.887], [5.461, 8.328, 22.036], [9.53, 6.37, 20.166], [6.602, 8.595, 13.941], [9.467, 2.728, 19.944], [3.092, 6.581, 24.207], [8.02, 4.529, 22.653], [2.109, 3.532, 18.738], [0.596, 3.04, 24.116], [8.465, 6.406, 24.297], [6.752, 9.985, 22.596], [4.625, 9.479, 19.269], [5.999, 5.59, 18.119], [5.402, 5.008, 22.157], [4.846, 3.949, 17.022], [5.56, 1.325, 22.361], [2.817, 8.392, 19.944], [4.236, 8.263, 23.718], [1.925, 3.036, 22.59], [8.928, 4.583, 20.601], [2.748, 8.29, 22.304], [1.637, 9.987, 22.673], [7.166, 9.694, 20.512], [4.287, 1.077, 23.97], [0.423, 1.139, 20.023], [4.382, 6.929, 19.977], [9.658, 8.056, 23.874], [0.405, 6.466, 24.178], [6.974, 3.734, 20.105], [2.826, 4.828, 22.363], [6.112, 9.865, 16.758], [5.813, 1.767, 24.978], [5.396, 5.063, 20.105], [8.523, 3.649, 14.33], [8.683, 2.986, 24.678], [6.962, 6.355, 22.78], [7.774, 2.696, 18.448], [8.071, 0.896, 23.248], [0.054, 4.705, 22.083], [4.355, 4.964, 23.872], [6.065, 8.099, 20.064], [10.022, 2.119, 12.968], [10.446, 5.271, 14.715], [2.483, 6.645, 16.013], [3.512, 3.041, 24.041], [1.676, 2.823, 20.594], [1.463, 1.649, 18.33], [6.59, 0.982, 18.739], [5.584, 6.793, 24.154], [2.766, 1.172, 22.449], [1.719, 6.491, 22.609], [8.151, 9.99, 18.549], [7.001, 6.387, 20.71], [6.044, 4.32, 24.658], [0.79, 4.884, 18.479], [2.357, 8.558, 15.996], [9.743, 10.102, 19.596], [0.445, 6.718, 18.846], [6.873, 2.834, 23.739], [2.058, 5.844, 14.082], [8.519, 5.742, 13.772], [7.804, 6.276, 17.551], [9.58, 0.452, 15.884], [4.471, 1.829, 17.273], [7.502, 6.154, 15.854], [7.989, 10.341, 12.414], [5.318, 6.435, 11.517], [5.029, 0.158, 17.816], [3.384, 10.161, 17.079], [10.427, 3.34, 14.199], [1.659, 3.688, 13.809], [1.7, 6.809, 20.5], [0.266, 2.188, 15.691], [9.01, 1.274, 17.664], [4.911, 4.618, 15.212], [4.047, 4.034, 19.066], [7.789, 1.957, 12.813], [7.264, 7.974, 18.376], [9.469, 7.011, 17.461], [8.173, 1.099, 15.073], [1.801, 10.058, 20.573], [1.867, 8.158, 18.232], [8.934, 9.475, 16.701], [4.02, 8.812, 14.927], [1.034, 10.31, 16.27]]}, "structure_after_r2SCAN": {"cell_angstrom": [10.5, 10.5, 30.0], "elements": "Si Si O O Si O Si O Si Si O O O O O O Si O O Si O O Si O O O O O Si O O O O Si O O Si Si O O Si O Si Si O O Si Si O O O O O O Si O O O O O O O Si O O Si O Si Si O O Si O O O O O O Hf O Hf O O O Hf O O O O O O O Hf O O Hf O O O Hf O Hf Hf Hf Hf O Hf O Hf Hf O Hf O O O O O Hf O O Hf Hf O O Hf Hf O O O O O O O O O Hf Hf O O O Hf O Hf Hf Ho Ho W W O O O Ho W O W O O O O O O Ho O O O O O O O O", "tags": "01010000111000011101111001001111111001100001110001010110001110011110111022211112211121111122122211112122122121122121211221212111121112221121111211111111111111111111111111", "positions_angstrom": [[4.026, 0.804, 5.991], [5.358, 4.638, 13.569], [7.85, 9.579, 5.145], [7.948, 3.906, 8.517], [6.425, 9.243, 5.903], [7.815, 1.216, 8.359], [9.622, 6.257, 5.82], [5.628, 2.714, 8.638], [5.238, 9.3, 13.542], [2.773, 2.607, 10.64], [3.97, 6.448, 9.957], [0.784, 2.546, 5.3], [5.471, 4.987, 5.351], [0.204, 5.222, 5.12], [9.85, 6.064, 7.439], [8.064, 6.526, 9.585], [7.214, 2.525, 9.15], [1.464, 9.997, 9.31], [6.724, 6.075, 7.412], [7.298, 5.371, 8.728], [10.359, 4.638, 9.664], [3.729, 3.818, 10.148], [0.554, 4.544, 11.133], [9.876, 7.841, 5.473], [8.093, 5.905, 5.311], [5.347, 0.427, 13.217], [2.8, 4.302, 5.239], [1.184, 4.244, 7.313], [8.581, 7.914, 10.231], [6.672, 5.317, 12.891], [1.596, 6.345, 8.792], [2.459, 1.829, 9.271], [5.414, 3.004, 13.23], [4.769, 4.058, 8.942], [5.942, 5.056, 9.601], [3.598, 0.368, 7.524], [8.024, 10.09, 8.268], [2.43, 6.612, 10.161], [7.808, 7.82, 11.697], [4.524, 2.376, 5.835], [1.084, 0.961, 5.603], [5.212, 10.276, 5.519], [9.383, 9.387, 5.715], [0.331, 9.184, 13.408], [9.944, 4.766, 12.257], [3.506, 1.766, 11.812], [1.238, 4.073, 5.701], [2.177, 0.593, 8.313], [4.113, 4.438, 7.492], [3.439, 1.68, 14.516], [6.049, 7.687, 5.504], [4.852, 8.465, 12.246], [2.629, 0.649, 5.123], [8.05, 9.317, 9.664], [8.018, 9.017, 12.888], [6.734, 9.429, 7.505], [9.28, 9.691, 7.32], [1.032, 0.646, 7.191], [7.43, 2.455, 10.728], [1.357, 3.153, 11.141], [0.659, 9.728, 11.922], [10.432, 10.447, 5.022], [4.257, 4.004, 5.935], [10.433, 10.48, 14.23], [1.68, 5.721, 11.346], [0.987, 9.037, 10.498], [2.23, 8.088, 10.764], [0.467, 5.274, 8.333], [4.357, 1.718, 13.195], [9.421, 8.282, 13.474], [10.184, 8.048, 10.228], [6.55, 6.152, 5.818], [6.002, 10.073, 24.137], [8.468, 8.654, 22.794], [3.453, 10.197, 24.25], [1.496, 8.339, 14.138], [3.121, 3.703, 16.77], [0.684, 1.425, 22.174], [2.654, 1.675, 16.321], [0.476, 10.224, 24.293], [10.304, 1.65, 23.94], [7.019, 3.427, 16.999], [0.79, 8.509, 22.344], [8.894, 4.964, 18.284], [10.071, 4.988, 23.807], [4.15, 5.498, 12.91], [5.926, 8.593, 22.018], [9.966, 6.645, 20.147], [6.794, 8.805, 13.919], [9.887, 2.98, 19.938], [3.564, 6.854, 24.178], [8.492, 4.802, 22.623], [2.533, 3.781, 18.706], [1.068, 3.313, 24.086], [8.937, 6.68, 24.268], [7.224, 10.258, 22.567], [5.046, 9.706, 19.194], [6.412, 5.847, 18.101], [5.88, 5.257, 22.139], [5.245, 4.202, 16.995], [6.032, 1.598, 22.331], [3.244, 8.658, 19.897], [4.707, 8.536, 23.688], [2.397, 3.309, 22.561], [9.361, 4.848, 20.562], [3.22, 8.563, 22.274], [2.109, 10.26, 22.644], [7.582, 9.957, 20.487], [4.759, 1.35, 23.941], [0.855, 1.407, 20.008], [4.812, 7.183, 19.99], [10.129, 8.329, 23.845], [0.877, 6.74, 24.149], [7.395, 3.976, 20.099], [3.298, 5.102, 22.333], [6.415, 10.081, 16.611], [6.285, 2.04, 24.949], [5.824, 5.307, 20.084], [8.68, 3.821, 14.306], [9.155, 3.26, 24.649], [7.433, 6.628, 22.75], [8.159, 2.932, 18.442], [8.543, 1.17, 23.219], [0.523, 4.972, 22.055], [4.827, 5.237, 23.842], [6.484, 8.351, 20.039], [10.161, 2.268, 12.96], [10.607, 5.46, 14.663], [2.734, 6.87, 15.937], [3.983, 3.314, 24.011], [2.141, 3.071, 20.568], [1.852, 1.906, 18.303], [6.976, 1.184, 18.652], [6.056, 7.066, 24.124], [3.237, 1.445, 22.419], [2.19, 6.764, 22.58], [8.584, 10.243, 18.576], [7.446, 6.645, 20.679], [6.515, 4.593, 24.628], [1.19, 5.126, 18.51], [2.649, 8.788, 15.926], [10.172, 10.358, 19.617], [0.872, 6.97, 18.82], [7.344, 3.107, 23.709], [2.181, 6.061, 14.048], [8.666, 5.9, 13.715], [8.225, 6.535, 17.529], [9.913, 0.685, 15.868], [4.849, 2.08, 17.235], [7.892, 6.382, 15.838], [8.223, 10.476, 12.38], [5.443, 6.639, 11.435], [5.398, 0.386, 17.715], [3.731, 10.411, 17.004], [10.584, 3.533, 14.146], [1.8, 3.904, 13.714], [2.128, 7.09, 20.47], [0.544, 2.413, 15.656], [9.407, 1.519, 17.662], [5.276, 4.804, 15.166], [4.456, 4.313, 19.039], [7.966, 2.071, 12.781], [7.691, 8.23, 18.364], [9.897, 7.238, 17.419], [8.474, 1.276, 15.071], [2.252, 10.33, 20.547], [2.286, 8.409, 18.199], [9.299, 9.711, 16.726], [4.23, 9.066, 14.776], [1.367, 10.545, 16.22]]}, "notes_on_the_results": {"known_limit": "Where our DFT code holds a lanthanide's 4f shell in the core, it uses pslibrary's PAW files with an added f projector. That projector was set by agreement with VASP, so a repeat in VASP isn't wholly independent. "}, "run_times": ["melt and quench of 2 cells with the learned potential PET-MAD, 64 runs (170 atoms): 2,266 to 6,085 s each on 4 vCPUs (AMD EPYC, Intel Xeon).", "r²SCAN relaxation in our DFT code, 127 runs (170 atoms): 151 to 2,371 s each on 16 vCPUs (AMD EPYC, Intel Xeon).", "HSE06 single point in our DFT code, 4 runs (170 atoms): 523 to 592 s each on 16 vCPUs (AMD EPYC)."]}